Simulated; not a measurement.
{"molecule": "TaCl3(OEt)", "what": "How trichloro(ethoxo)tantalum ionises, takes up an electron and breaks into ions, in the gas", "formula": "C2H5Cl3OTa", "ligands": {"OEt": "ethoxo"}, "about": "Each species is calculated as one molecule in vacuum, in its lowest form found. Molecules are chosen to fill series, and some have never been made.", "series": ["The ions of MCl3(OEt), in the gas", "The ions of TaCl3X, in the gas", "The ions of TaClₙ(OEt), in the gas", "The ions of TaCl₄₋ₙ(OEt)ₙ, in the gas", "Ions by the loss of Cl from MCl3(OEt), in the gas", "Ions by the loss of Cl from TaCl3X, in the gas", "Ions by the loss of Cl from TaClₙ(OEt), in the gas", "Ions by the loss of OEt from MCl3(OEt), in the gas", "Ions by the loss of X from TaCl3X, in the gas", "Ions by the loss of OEt from TaClₙ(OEt), in the gas"], "method": {"program": "PySCF 2.15.1, with density fitting. Our own code converges most of its orbitals, by direct minimisation, moves the atoms, and does some of its sums in a faster order.", "structures": "Relaxed in ωB97X-D3(BJ) and def2-TZVP (def2-SVP on C and H past 12 atoms), with core potentials beyond Kr, and with diffuse s and p functions for an anion. Differences of its forces gave the harmonic vibrations. Hirshfeld's charges and spins rest on spherical, spin-restricted Hartree–Fock atoms in their ground configurations, with fractional fillings.", "search": "A neutral's shapes, conformers and spins were searched with the learned potential OrbMol-v2, and then with DFT. Each ion was relaxed in its likely spins, first in def2-SVP, from the neutral's structure, from forms that the potential proposed and, with up to 8 atoms, from stretched and bent ones. It's the lowest form that any start reached, even if its bonds changed. Other isomers weren't searched for, and may lie lower.", "energies": "Differences of single points on those structures, with all electrons and scalar relativity (X2C), in x2c-TZVPPall with diffuse s, p and d functions (on H, x2c-TZVPall with a diffuse s). Each electronic state is the lowest found in ωB97X-D3(BJ), and the other methods start from it. Open shells are unrestricted, and so is a singlet where that was found to lower it. The main method is ωB97M-V, whose VV10 term is added after convergence, and B2GP-PLYP is a double hybrid. Each species has the spin that is lowest in ωB97M-V, unless all three other functionals put another lower. PBE0, and r²SCAN more so, tend to spread a hole or an extra electron too widely, which makes such ions too stable. An anion counts only if it holds its electron, in ωB97M-V and at its own structure, since the energy of one that doesn't depends on the basis.", "CCSD(T)": "On BHandHLYP's determinant of the same state, in x2c-QZVPPall with diffuse s to f functions (on H, x2c-TZVPPall with diffuse s and p). The empty orbitals are cut to the natural ones with fillings over about 10⁻⁴, and MP2 adds the rest. The valence is correlated, with the outer core of groups 1 to 12 and the filled d shell of groups 13 and 14. It isn't extrapolated to a complete basis.", "shared_terms": "Every method's value includes the same spin–orbit shift, from two-component X2C with Boettger's screening, in a split-valence basis, with 30% exact and 70% non-collinear Slater exchange, whose spin part is scaled where a transition metal's spin would otherwise change. In tests that scaling itself lowered a state by up to 0.14 eV (2% of an ionisation energy), and which states had it isn't recorded. The shift can also miss much of a degenerate level's lowering, which matters most in small radicals of heavy metals. Adiabatic values and thresholds are for 0 K, with the same unscaled zero-point energies. Vertical ones have none. An affinity is positive where the anion lies below the neutral.", "neutrals_whose_search_was_refined_in_PBE0-D3(BJ)_in_dft": ["TaCl3(OEt)", "TaCl3", "OEt"]}, "checks_against_measurements": ["On 24 measured vertical ionisation energies of transition metals' compounds (d⁰ and d¹⁰ halides and oxides, metallocenes and two carbonyls), ωB97M-V is off by a mean of 0.22 eV (2.3%), which passes the limit of 5% that was set beforehand, as do its trends. It had no case like this one, so this counts as unchecked.", "On 23 measured adiabatic ionisation energies of transition metals' compounds (small oxides, carbonyls, Cp compounds and three monofluorides), ωB97M-V is off by a mean of 0.22 eV (2.9%), which passes the limit of 5% that was set beforehand, as do its trends. It had no case like this one, so this counts as unchecked.", "On 36 measured adiabatic electron affinities of transition metals' compounds (mostly oxides and carbonyls, with only two halides), ωB97M-V is off by a mean of 0.20 eV (9.8%), which passes the limit of 12% that was set beforehand, as do its trends. It had no case like this one, so this counts as unchecked.", "On 14 measured vertical detachment energies (two thirds of them of metal halides' closed-shell anions), ωB97M-V is off by a mean of 0.13 eV (2.7%), but that is too few to judge. It gave no value for 1 more. Its mean signed error is -2.0%, and its largest is 0.22 eV. Its differences between related molecules are 17% off, and 5 of the 5 that are clearly not zero have the right sign. The other methods' mean errors are PBE0-D3(BJ) 11.1% on 14, r²SCAN-D4 15.0% on 14, B2GP-PLYP-D3(BJ) 5.4% on 14, CCSD(T) 1.2% on 14.", "On 16 measured thresholds of dissociative ionisation (of halomethanes, three hydrides and three carbonyls), ωB97M-V is off by a mean of 0.25 eV (2.1%), which passes the limit of 3% that was set beforehand, as do its trends. It had no case like this one, so this counts as unchecked.", "Vertical affinities and the other thresholds have no check of their own."], "check_of_the_search": "120 of these molecules, of up to 25 atoms, were drawn at random and calculated again from other starts, with twice the search. Of 63 main-group ones, 59 kept their ionisation energies and adiabatic affinity within 0.05 eV (about 0.5% of an ionisation energy), and in 1 a value changed by over 0.2 eV or only one search found the ion. Of 57 with a transition metal, 54 kept their ionisation energies and adiabatic affinity within 0.05 eV (about 0.5% of an ionisation energy), and in none a value changed by over 0.2 eV or only one search found the ion.", "check_in_a_second_code": "Psi4 1.11 repeated ωB97M-V's single points for 56 small molecules drawn at random, from its own first guess and with no search for the electronic state. Of 99 adiabatic ionisation energies and affinities, 88 agree within 0.02 eV (about 0.2% of an ionisation energy, or 1% of an affinity), and 9 differ by over 0.1 eV. In 8 of those Psi4's total energies are the higher, as they would be if it stopped in a higher state. The median difference is 0.3 meV. ", "doubts": ["Some of these results are doubtful; see the notes after them."], "ionisation": {"vertical_ionisation_energy": {"eV": {"ωB97M-V": 7.27, "PBE0-D3(BJ)": 7.14, "r²SCAN-D4": 7.02, "B2GP-PLYP-D3(BJ)": 6.98, "CCSD(T)": 7.06}, "agreement": "They agree on its sign, and span 0.29 eV (4% of ωB97M-V's).", "of_which_eV": {"spin–orbit": 0.03}}, "adiabatic_ionisation_energy": {"eV": {"ωB97M-V": 6.42, "PBE0-D3(BJ)": 6.31, "r²SCAN-D4": 6.22, "B2GP-PLYP-D3(BJ)": 6.18, "CCSD(T)": 6.29}, "agreement": "They agree on its sign, and span 0.24 eV (4% of ωB97M-V's).", "of_which_eV": {"zero-point": 0.02, "spin–orbit": 0.01}}, "the_ion's_relaxation_from_the_neutral's_structure_in_ωB97M-V_eV": -0.84, "the_orbital_that_is_emptied_in_ωB97M-V": {"percent_on": {"Ta 5d": 66, "Cl 3p": 18, "Ta 6s": 7, "beyond the free atoms' filled and partly filled shells": 6}, "rms_radius_Å": 1.6, "without_that_electron_it_is_a": "singlet"}}, "attachment": {"vertical_electron_affinity": {"eV": {"ωB97M-V": 0.83, "PBE0-D3(BJ)": 0.78, "r²SCAN-D4": 0.67, "B2GP-PLYP-D3(BJ)": 0.66}, "of_which_eV": {"spin–orbit": 0.03}}, "adiabatic_electron_affinity": {"eV": {"ωB97M-V": 1.62, "PBE0-D3(BJ)": 1.38, "r²SCAN-D4": 1.4, "B2GP-PLYP-D3(BJ)": 1.46, "CCSD(T)": 1.69}, "agreement": "They agree on its sign, and span 0.31 eV (19% of ωB97M-V's).", "of_which_eV": {"zero-point": 0.02, "spin–orbit": 0.04}}, "anion's_vertical_detachment_energy": {"eV": {"ωB97M-V": 2.46, "PBE0-D3(BJ)": 2.22, "r²SCAN-D4": 2.17, "B2GP-PLYP-D3(BJ)": 2.24, "CCSD(T)": 2.42}, "agreement": "They agree on its sign, and span 0.29 eV (12% of ωB97M-V's).", "of_which_eV": {"spin–orbit": 0.08}}, "the_ion's_relaxation_from_the_neutral's_structure_in_ωB97M-V_eV": -0.75, "the_extra_electron's_orbital_in_the_relaxed_anion_in_ωB97M-V": {"percent_on": {"Ta 5d": 71, "Ta 6s": 27}, "rms_radius_Å": 1.6, "note": "One of the two states is a broken-symmetry singlet, which can make this orbital too local.", "without_that_electron_it_is_a": "doublet"}}, "breaking": {"a_threshold_is": "The least energy that an electron has to bring, for two parts at rest in their lowest forms. An ion can appear later than that, since no barrier or rate of breaking is calculated, and attachment happens only at the molecule's resonances, which aren't calculated either. A negative threshold means that the step gives out energy. To break a bond into neutrals or an ion pair, an electron usually has to excite the molecule first, which can take several eV more than the energy given. Only the breaks that are listed were calculated, and another, such as one within a ligand or the loss of H2 or HX, may need less.", "breaks": [{"parts": [{"species": "TaCl2(OEt)", "name": "dichloro(ethoxo)tantalum", "spins": {"TaCl2(OEt)": "singlet", "TaCl2(OEt)⁺": "doublet", "TaCl2(OEt)⁻": "doublet"}, "in_ωB97M-V_eV": {"adiabatic ionisation energy": 6.89}}, {"species": "Cl", "name": "chlorine atom", "spins": {"Cl": "doublet", "Cl⁺": "triplet", "Cl⁻": "singlet"}, "in_ωB97M-V_eV": {"adiabatic ionisation energy": 12.99, "adiabatic electron affinity": 3.59}}], "thresholds": [{"bond dissociation energy at 0 K": "TaCl3(OEt) → TaCl2(OEt) + Cl", "eV": {"ωB97M-V": 4.23, "PBE0-D3(BJ)": 4.36, "r²SCAN-D4": 4.43, "B2GP-PLYP-D3(BJ)": 4.33, "CCSD(T)": 4.13}, "agreement": "They agree on its sign, and span 0.30 eV (7% of ωB97M-V's).", "of_which_eV": {"zero-point": -0.04, "spin–orbit": -0.11}}, {"dissociative ionisation": "e⁻ + TaCl3(OEt) → TaCl2(OEt)⁺ + Cl + 2 e⁻", "eV": {"ωB97M-V": 11.12, "PBE0-D3(BJ)": 11.07, "r²SCAN-D4": 11.09, "B2GP-PLYP-D3(BJ)": 11.01, "CCSD(T)": 10.99}, "agreement": "They agree on its sign, and span 0.13 eV (1% of ωB97M-V's).", "of_which_eV": {"zero-point": -0.03, "spin–orbit": -0.03}, "dissociation_energy_of_TaCl3(OEt)⁺_into_these_in_ωB97M-V_eV": 4.7}, {"dissociative ionisation": "e⁻ + TaCl3(OEt) → TaCl2(OEt) + Cl⁺ + 2 e⁻", "eV": {"ωB97M-V": 17.21, "PBE0-D3(BJ)": 17.34, "r²SCAN-D4": 17.45, "B2GP-PLYP-D3(BJ)": 17.21, "CCSD(T)": 17.03}, "agreement": "They agree on its sign, and span 0.42 eV (2% of ωB97M-V's).", "of_which_eV": {"zero-point": -0.04, "spin–orbit": -0.09}, "dissociation_energy_of_TaCl3(OEt)⁺_into_these_in_ωB97M-V_eV": 10.8}, {"dissociative attachment": "e⁻ + TaCl3(OEt) → TaCl2(OEt)⁻ + Cl", "eV": {"ωB97M-V": 3.5, "PBE0-D3(BJ)": 3.64, "CCSD(T)": 3.36}, "of_which_eV": {"zero-point": -0.07, "spin–orbit": -0.07}, "dissociation_energy_of_TaCl3(OEt)⁻_into_these_in_ωB97M-V_eV": 5.12}, {"dissociative attachment": "e⁻ + TaCl3(OEt) → TaCl2(OEt) + Cl⁻", "eV": {"ωB97M-V": 0.64, "PBE0-D3(BJ)": 0.84, "r²SCAN-D4": 0.85, "B2GP-PLYP-D3(BJ)": 0.82, "CCSD(T)": 0.61}, "agreement": "They agree on its sign, and span 0.24 eV (38% of ωB97M-V's).", "of_which_eV": {"zero-point": -0.04, "spin–orbit": -0.07}, "dissociation_energy_of_TaCl3(OEt)⁻_into_these_in_ωB97M-V_eV": 2.26}, {"ion pair": "e⁻ + TaCl3(OEt) → TaCl2(OEt)⁺ + Cl⁻ + e⁻", "eV": {"ωB97M-V": 7.53, "PBE0-D3(BJ)": 7.55, "r²SCAN-D4": 7.52, "B2GP-PLYP-D3(BJ)": 7.5, "CCSD(T)": 7.47}, "agreement": "They agree on its sign, and span 0.08 eV (1% of ωB97M-V's).", "of_which_eV": {"zero-point": -0.03, "spin–orbit": 0.01}}]}, {"parts": [{"species": "TaCl3", "name": "tantalum trichloride", "spins": {"TaCl3": "singlet", "TaCl3⁺": "doublet", "TaCl3⁻": "quartet"}, "in_ωB97M-V_eV": {"adiabatic ionisation energy": 7.69, "adiabatic electron affinity": 1.27}}, {"species": "OEt", "name": "ethoxyl radical", "spins": {"OEt": "doublet", "OEt⁺": "singlet", "OEt⁻": "singlet"}, "in_ωB97M-V_eV": {"adiabatic ionisation energy, to OEt⁺ (rearranged)": 6.28, "adiabatic electron affinity": 1.55}, "notes": ["OEt⁺ has 1 stretched or broken C–H bond (1.89 Å) and 1 new O–H contact at a bonding distance (0.98 Å).", "In the search's def2-SVP, the lowest form with the neutral's bonds is a triplet 3.9 eV higher, which may not be a minimum."]}], "thresholds": [{"bond dissociation energy at 0 K": "TaCl3(OEt) → TaCl3 + OEt", "eV": {"ωB97M-V": 4.42, "PBE0-D3(BJ)": 4.45, "r²SCAN-D4": 4.44, "B2GP-PLYP-D3(BJ)": 4.67, "CCSD(T)": 4.55}, "agreement": "They agree on its sign, and span 0.25 eV (6% of ωB97M-V's).", "of_which_eV": {"zero-point": -0.18, "spin–orbit": -0.11}}, {"dissociative ionisation": "e⁻ + TaCl3(OEt) → TaCl3⁺ + OEt + 2 e⁻", "eV": {"ωB97M-V": 12.11, "PBE0-D3(BJ)": 11.96, "r²SCAN-D4": 11.93, "B2GP-PLYP-D3(BJ)": 12.17, "CCSD(T)": 12.15}, "agreement": "They agree on its sign, and span 0.24 eV (2% of ωB97M-V's).", "of_which_eV": {"zero-point": -0.17, "spin–orbit": 0.05}, "dissociation_energy_of_TaCl3(OEt)⁺_into_these_in_ωB97M-V_eV": 5.69}, {"dissociative ionisation": "e⁻ + TaCl3(OEt) → TaCl3 + OEt⁺ (rearranged) + 2 e⁻", "eV": {"ωB97M-V": 10.69, "PBE0-D3(BJ)": 10.85, "r²SCAN-D4": 10.88, "B2GP-PLYP-D3(BJ)": 10.96, "CCSD(T)": 10.87}, "agreement": "They agree on its sign, and span 0.27 eV (3% of ωB97M-V's).", "of_which_eV": {"zero-point": -0.06, "spin–orbit": -0.11}, "dissociation_energy_of_TaCl3(OEt)⁺_into_these_in_ωB97M-V_eV": 4.28}, {"dissociative attachment": "e⁻ + TaCl3(OEt) → TaCl3⁻ + OEt", "eV": {"ωB97M-V": 3.15, "PBE0-D3(BJ)": 3.03, "r²SCAN-D4": 3.16, "B2GP-PLYP-D3(BJ)": 3.43, "CCSD(T)": 3.25}, "agreement": "They agree on its sign, and span 0.40 eV (13% of ωB97M-V's).", "of_which_eV": {"zero-point": -0.2, "spin–orbit": 0.06}, "dissociation_energy_of_TaCl3(OEt)⁻_into_these_in_ωB97M-V_eV": 4.76}, {"dissociative attachment": "e⁻ + TaCl3(OEt) → TaCl3 + OEt⁻", "eV": {"ωB97M-V": 2.87, "PBE0-D3(BJ)": 2.99, "r²SCAN-D4": 2.95, "B2GP-PLYP-D3(BJ)": 3.06, "CCSD(T)": 2.9}, "agreement": "They agree on its sign, and span 0.19 eV (7% of ωB97M-V's).", "of_which_eV": {"zero-point": -0.17, "spin–orbit": -0.11}, "dissociation_energy_of_TaCl3(OEt)⁻_into_these_in_ωB97M-V_eV": 4.48}, {"ion pair": "e⁻ + TaCl3(OEt) → TaCl3⁻ + OEt⁺ (rearranged) + e⁻", "eV": {"ωB97M-V": 9.42, "PBE0-D3(BJ)": 9.43, "r²SCAN-D4": 9.6, "B2GP-PLYP-D3(BJ)": 9.72, "CCSD(T)": 9.56}, "agreement": "They agree on its sign, and span 0.30 eV (3% of ωB97M-V's).", "of_which_eV": {"zero-point": -0.08, "spin–orbit": 0.06}}]}], "notes": ["In ωB97M-V the lowest dissociative ionisation here is e⁻ + TaCl3(OEt) → TaCl3 + OEt⁺ (rearranged) + 2 e⁻, at 10.69 eV. It's the lowest in the other methods too.", "Of the thresholds given, the lowest whose ion keeps its own bonds is e⁻ + TaCl3(OEt) → TaCl2(OEt)⁺ + Cl + 2 e⁻, at 11.12 eV.", "In ωB97M-V the lowest dissociative attachment here is e⁻ + TaCl3(OEt) → TaCl2(OEt) + Cl⁻, at 0.64 eV. It's the lowest in the other methods too."]}, "structures": [{"species": "TaCl3(OEt)", "spin": "doublet", "⟨S²⟩_in_ωB97M-V": 0.75, "in_ωB97X-D3(BJ)": {"parts": [{"part": "Ta", "count": 1, "Hirshfeld_charge_e": 0.6, "Hirshfeld_spin": 0.79}, {"part": "Cl", "count": 3, "distances_Å": {"Ta–Cl": 2.301}, "Hirshfeld_charge_e": -0.18, "Hirshfeld_spin": 0.05}, {"part": "OEt", "count": 1, "distances_Å": {"Ta–O": 1.851}, "Hirshfeld_charge_e": -0.06, "Hirshfeld_spin": 0.04}], "angles_degrees": {"Cl–Ta–Cl": [100, 101, 127], "Cl–Ta–O": [101, 102, 129]}, "zero_point_energy_eV": 2.028, "atoms_Å": "Ta 0.000 0.000 0.000; Cl -2.274 0.073 0.341; Cl 0.249 1.790 -1.425; Cl 1.638 0.457 1.547; C 0.627 -2.169 -2.695; C 0.521 -2.789 -1.315; O 0.260 -1.803 -0.325; H 0.825 -2.943 -3.440; H 1.440 -1.440 -2.732; H -0.305 -1.665 -2.965; H 1.449 -3.295 -1.034; H -0.294 -3.516 -1.269"}}, {"species": "TaCl3(OEt)⁺", "spin": "singlet", "starts_relaxed": {"by the learned potential": 28, "by DFT": 3}, "in_ωB97X-D3(BJ)": {"parts": [{"part": "Ta", "count": 1, "Hirshfeld_charge_e": 0.83}, {"part": "Cl", "count": 3, "distances_Å": {"Ta–Cl": 2.225}, "Hirshfeld_charge_e": 0.01}, {"part": "OEt", "count": 1, "distances_Å": {"Ta–O": 1.779}, "Hirshfeld_charge_e": 0.14}], "angles_degrees": {"Cl–Ta–Cl": [110], "Cl–Ta–O": [108, 109]}, "zero_point_energy_eV": 2.049, "atoms_Å": "Ta 0.000 0.000 0.000; Cl -2.123 0.066 0.662; Cl 0.396 1.621 -1.471; Cl 1.364 0.186 1.748; C 0.731 -2.436 -3.018; C 0.550 -2.785 -1.562; O 0.301 -1.563 -0.795; H 0.920 -3.358 -3.572; H 1.586 -1.773 -3.162; H -0.167 -1.971 -3.428; H 1.438 -3.229 -1.112; H -0.317 -3.419 -1.377"}}, {"species": "TaCl3(OEt)⁻", "spin": "singlet", "⟨S²⟩_in_ωB97M-V": 0.18, "spins_relaxed": ["singlet", "triplet"], "electronic_energies_of_other_low_spins_over_this_one_eV": {"triplet": {"ωB97M-V": 0.23, "PBE0-D3(BJ)": 0.1, "r²SCAN-D4": 0.18, "B2GP-PLYP-D3(BJ)": 0.22}}, "starts_relaxed": {"by the learned potential": 48, "by DFT": 6}, "in_ωB97X-D3(BJ)": {"parts": [{"part": "Ta", "count": 1, "Hirshfeld_charge_e": 0.2, "Hirshfeld_spin": 0.0}, {"part": "Cl", "count": 1, "distances_Å": {"Ta–Cl": 2.366}, "Hirshfeld_charge_e": -0.31, "Hirshfeld_spin": 0.0}, {"part": "Cl", "count": 1, "distances_Å": {"Ta–Cl": 2.386}, "Hirshfeld_charge_e": -0.33, "Hirshfeld_spin": 0.0}, {"part": "Cl", "count": 1, "distances_Å": {"Ta–Cl": 2.397}, "Hirshfeld_charge_e": -0.31, "Hirshfeld_spin": 0.0}, {"part": "OEt", "count": 1, "distances_Å": {"Ta–O": 1.885}, "Hirshfeld_charge_e": -0.26, "Hirshfeld_spin": 0.0}], "angles_degrees": {"Cl–Ta–Cl": [88, 92, 178], "Cl–Ta–O": [87, 93, 174]}, "zero_point_energy_eV": 2.007, "atoms_Å": "Ta 0.000 0.000 0.000; Cl -2.366 -0.028 0.026; Cl 0.067 2.083 1.161; Cl 2.396 -0.005 0.046; C 1.164 -1.985 -3.132; C 0.930 -2.481 -1.713; O 0.122 -1.591 -1.004; H 1.787 -2.695 -3.688; H 1.668 -1.017 -3.102; H 0.212 -1.864 -3.655; H 1.889 -2.580 -1.190; H 0.442 -3.465 -1.726"}}], "notes_on_the_results": {"doubts": ["In ωB97M-V, TaCl3(OEt)⁻ is a mixture of spins (⟨S²⟩ is 0.18, against 0.00 for a pure singlet), and no energy is corrected for that.", "In ωB97M-V, TaCl2(OEt) is a mixture of spins (⟨S²⟩ is 0.25, against 0.00 for a pure singlet), and no energy is corrected for that.", "The methods disagree on the spin of TaCl3: the triplet is lower in PBE0-D3(BJ), by up to 0.03 eV. The relaxed TaCl3 is taken as the singlet in every method.", "In ωB97M-V, TaCl3 is a mixture of spins (⟨S²⟩ is 0.43, against 0.00 for a pure singlet), and no energy is corrected for that.", "The doublet of TaCl3⁻ lies too close to its quartet to be sure of its spin.", "OEt keeps 1 imaginary mode, of up to 64i cm⁻¹, which pushing the atoms that way didn't remove."]}, "run_times": ["ωB97X-D3(BJ) relaxations of a neutral species, with its vibrations, and its single points in four functionals and with spin–orbit coupling, and its ions at that structure, its Hartree–Fock orbitals and its dipole in small fields, in PySCF, 2 runs (11 to 12 atoms): 1,914 to 1,949 s each on 8 vCPUs (AMD EPYC, Intel Xeon).", "CCSD(T) in a quadruple-zeta basis, in PySCF, 6 runs (12 atoms): 1,070 to 15,095 s each on 32 vCPUs (AMD EPYC, Intel Xeon).", "search over the ions' shapes, conformers and spins, with the learned potential OrbMol-v2, 4 runs (4 to 12 atoms): 21 to 68 s each on 4 vCPUs (AMD EPYC, Intel Xeon).", "ωB97X-D3(BJ) relaxations of a cation, with its vibrations, and its single points in four functionals and with spin–orbit coupling, in PySCF, 2 runs (11 to 12 atoms): 727 to 975 s each on 8 vCPUs (AMD EPYC).", "ωB97X-D3(BJ) relaxations of an anion, with its vibrations, and its single points in four functionals and with spin–orbit coupling, in PySCF, 2 runs (11 to 12 atoms): 1,648 to 4,965 s each on 8 vCPUs (AMD EPYC).", "search over shapes, conformers and spins, with the learned potential OrbMol-v2 (11 atoms): 30 s on 4 vCPUs (AMD EPYC).", "CCSD(T) in a quadruple-zeta basis, in PySCF, 12 runs (4 to 11 atoms): 486 to 6,404 s each on 16 vCPUs (AMD EPYC).", "ωB97X-D3(BJ) relaxations of a neutral species, with its vibrations, and its single points in four functionals and with spin–orbit coupling, and its ions at that structure, its Hartree–Fock orbitals and its dipole in small fields, in PySCF, 3 runs (1 to 8 atoms): 20 to 1,350 s each on 4 vCPUs (AMD EPYC).", "CCSD(T) in a quadruple-zeta basis, in PySCF, 6 runs (1 to 8 atoms): 6 to 244 s each on 4 vCPUs (AMD EPYC).", "ωB97X-D3(BJ) relaxations of a cation, with its vibrations, and its single points in four functionals and with spin–orbit coupling, in PySCF, 3 runs (1 to 8 atoms): 14 to 685 s each on 4 vCPUs (AMD EPYC, Intel Xeon).", "ωB97X-D3(BJ) relaxations of an anion, with its vibrations, and its single points in four functionals and with spin–orbit coupling, in PySCF, 3 runs (1 to 8 atoms): 13 to 2,117 s each on 4 vCPUs (AMD EPYC, Intel Xeon).", "a repeat of two charges' ωB97M-V single points, for the orbital between them, in PySCF (12 atoms): 118 s on 8 vCPUs (Intel Xeon)."]}